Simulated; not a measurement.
{"material": "amorphous La₀.₉Ti₀.₁O₀.₉₄N₀.₄ on 4H-SiC", "family": "amorphous insulators on GaN and silicon carbide", "design": {"channel": "4H-SiC", "host": "La", "guest": "Ti", "share": 0.1, "nitrogen": 0.3}, "what": "one cell of amorphous La₀.₉Ti₀.₁O₀.₉₄N₀.₄", "formula": "La36Ti4N16O38", "method": "Quenched from the melt with the learned potential PET-MAD, which also gave the vibrations, and relaxed with its cell in r²SCAN (our DFT code). The gap with vibrations is from one snapshot, so its difference from the gap at rest is noisy. A gap is at Γ. It passes over one filled level for every 20 anions, and up to as many empty ones that are spread over fewer than ten atoms. The optical permittivity is from r²SCAN in VASP.", "check_against_measurements": {"summary": "Barriers for holes were compared with 18 photoemission values from three groups, mostly of simple oxides on GaN. A change of insulator within one group's values was 0.63 eV off, against 1.03 eV for predicting no change, but among the metal oxides alone it was hardly better than predicting no change. Barriers for electrons failed the same check (1.6 eV off, no better than no change), and oxynitrides, the interface's own dipole and the other properties are unchecked.", "properties": {"barrier for holes": {"bar": "missed, with an error in a change of 0.63 eV, where 0.5 was allowed and predicting no change gives 1.03", "least_change_taken_as_resolved": "0.65 eV"}}, "failed": {"barrier for electrons": "an error in a change of 1.63 eV, against a bar of 0.50 and 1.60 for predicting no change"}}, "known_limit": "Against 12 measured cases on GaN and SiC, ten of this method's conduction edges were within about 0.8 eV, as often high as low. MgO's was about 3 eV too low, and that of an oxide of Al and Ti 1.5 eV too high. So a change in the barrier for electrons between insulators was no better than predicting none.", "caveats": ["By our own rule, a cell is partly crystallised if its cations' strongest Bragg peak is over half a perfect crystal's. Glassy ones have 0.15 to 0.4 of it, and some lie between.", "The hybrid's gaps of these glasses can miss those of real films by about 2 eV either way. Silica's is 9.9 eV against a measured 8.9 (Afanas'ev and Stesmans, 2000), and MgO's barriers on GaN are 2.3 eV for holes and 0.1 for electrons, against a measured 1.2 and 2.8 (Supardan and colleagues, 2019)."], "quench_ps": 13.8, "partly_crystallised": false, "density_g_cm3": 5.826, "optical_permittivity_zz": 5.114, "gap_ev": {"r2scan": 2.372, "hse06": 3.127, "dielectric_dependent_pbe0": 3.461, "dielectric_dependent_pbe0_with_vibrations": 3.358}, "cations": {"La": {"anions_around": 5.806, "median_bond_angstrom": 2.49}, "Ti": {"anions_around": 4.25, "median_bond_angstrom": 1.849}}, "largest_force_left_ev_angstrom": 0.052, "structure_from_learned_potential": {"lattice_angstrom": [[12.001, 0.0, 0.0], [0.0, 12.001, 0.0], [0.0, 0.0, 12.001]], "sites_fractional": [["N", 0.5554, 0.4841, 0.141], ["La", 0.9422, 0.249, 0.2563], ["La", 0.2673, 0.1633, 0.281], ["O", 0.6177, 0.136, 0.1045], ["La", 0.557, 0.9888, 0.7285], ["La", 0.1742, 0.7017, 0.2798], ["N", 0.9784, 0.6409, 0.7148], ["N", 0.7935, 0.6449, 0.9304], ["O", 0.2499, 0.8164, 0.1153], ["O", 0.8436, 0.9764, 0.4837], ["La", 0.6112, 0.2837, 0.2514], ["O", 0.9832, 0.8719, 0.9638], ["La", 0.8672, 0.5478, 0.3638], ["O", 0.6721, 0.1081, 0.8555], ["La", 0.3293, 0.3301, 0.0442], ["La", 0.5984, 0.6868, 0.1918], ["La", 0.9344, 0.4499, 0.6217], ["N", 0.1404, 0.4471, 0.6129], ["La", 0.1041, 0.2058, 0.6195], ["N", 0.531, 0.6937, 0.9781], ["La", 0.1284, 0.9636, 0.0804], ["La", 0.732, 0.0021, 0.1855], ["O", 0.3408, 0.6304, 0.6382], ["O", 0.4818, 0.02, 0.9294], ["O", 0.5391, 0.5688, 0.4094], ["Ti", 0.5642, 0.1393, 0.9623], ["O", 0.9282, 0.0502, 0.2209], ["O", 0.1488, 0.4223, 0.9888], ["La", 0.4198, 0.4914, 0.2725], ["N", 0.5962, 0.8784, 0.2609], ["La", 0.7643, 0.2047, 0.5015], ["N", 0.0731, 0.991, 0.573], ["N", 0.5048, 0.8417, 0.5908], ["O", 0.5883, 0.3069, 0.4441], ["N", 0.2373, 0.5322, 0.1718], ["O", 0.9989, 0.5657, 0.1085], ["O", 0.8998, 0.8903, 0.7263], ["O", 0.3732, 0.4909, 0.9135], ["La", 0.1548, 0.4033, 0.4229], ["La", 0.3066, 0.0971, 0.8601], ["La", 0.6026, 0.9581, 0.4404], ["La", 0.0618, 0.2455, 0.9411], ["N", 0.062, 0.5825, 0.4082], ["O", 0.4025, 0.2971, 0.228], ["O", 0.197, 0.9455, 0.8926], ["La", 0.0089, 0.9472, 0.3618], ["O", 0.757, 0.3474, 0.6348], ["La", 0.0068, 0.5512, 0.886], ["La", 0.6087, 0.4681, 0.5668], ["O", 0.4514, 0.3695, 0.6442], ["O", 0.4023, 0.7099, 0.2633], ["O", 0.4658, 0.2502, 0.931], ["O", 0.1642, 0.6739, 0.8867], ["O", 0.7011, 0.1208, 0.3334], ["O", 0.7858, 0.6382, 0.2146], ["La", 0.4402, 0.2113, 0.5405], ["La", 0.2936, 0.4226, 0.7382], ["O", 0.3794, 0.0601, 0.6698], ["N", 0.7945, 0.3735, 0.2687], ["O", 0.7426, 0.8556, 0.0445], ["La", 0.9044, 0.7407, 0.0926], ["O", 0.9085, 0.1332, 0.911], ["O", 0.0184, 0.809, 0.2319], ["O", 0.9741, 0.3191, 0.4595], ["Ti", 0.6743, 0.7526, 0.9419], ["La", 0.3067, 0.6544, 0.0148], ["La", 0.5662, 0.4903, 0.9338], ["N", 0.2207, 0.1535, 0.0518], ["Ti", 0.9251, 0.9951, 0.612], ["O", 0.8977, 0.1408, 0.6523], ["N", 0.4147, 0.0202, 0.3794], ["O", 0.9509, 0.3813, 0.8085], ["La", 0.7912, 0.2639, 0.8117], ["N", 0.6642, 0.8286, 0.8076], ["La", 0.1396, 0.6452, 0.5842], ["N", 0.1993, 0.2463, 0.786], ["La", 0.477, 0.7165, 0.7556], ["O", 0.2342, 0.7823, 0.4541], ["O", 0.9585, 0.3405, 0.0886], ["O", 0.7915, 0.5708, 0.5409], ["O", 0.709, 0.3587, 0.9535], ["La", 0.7899, 0.7019, 0.7033], ["La", 0.0832, 0.8307, 0.8034], ["La", 0.4216, 0.7096, 0.4725], ["La", 0.4073, 0.9081, 0.2149], ["N", 0.2435, 0.2105, 0.4751], ["La", 0.8238, 0.9688, 0.8885], ["O", 0.1242, 0.3312, 0.2379], ["O", 0.1811, 0.9905, 0.2839], ["O", 0.6051, 0.5862, 0.7308], ["Ti", 0.1066, 0.4542, 0.1331], ["La", 0.2842, 0.9709, 0.5166], ["O", 0.6177, 0.1026, 0.5833], ["La", 0.8035, 0.4583, 0.0911]]}, "structure_after_r2scan": {"lattice_angstrom": [[12.019, -0.288, -0.226], [-0.288, 12.258, 0.204], [-0.226, 0.204, 11.668]], "sites_fractional": [["N", 0.4852, 0.5019, 0.1232], ["La", 0.9289, 0.2491, 0.2722], ["La", 0.2505, 0.1721, 0.2715], ["O", 0.6123, 0.116, 0.1211], ["La", 0.536, 0.9801, 0.7356], ["La", 0.1591, 0.6956, 0.2657], ["N", 0.9845, 0.6478, 0.7467], ["N", 0.7409, 0.656, 0.9393], ["O", 0.2495, 0.8213, 0.1042], ["O", 0.833, 0.9595, 0.4594], ["La", 0.6258, 0.2848, 0.242], ["O", 0.9785, 0.8716, 0.9467], ["La", 0.8499, 0.5556, 0.3725], ["O", 0.6649, 0.1039, 0.8637], ["La", 0.3614, 0.3414, 0.0359], ["La", 0.6012, 0.6833, 0.205], ["La", 0.9314, 0.4499, 0.6411], ["N", 0.1321, 0.4702, 0.6415], ["La", 0.1052, 0.1853, 0.6168], ["N", 0.5077, 0.7159, 0.9724], ["La", 0.1249, 0.9598, 0.076], ["La", 0.745, 0.9967, 0.2035], ["O", 0.3483, 0.5967, 0.5928], ["O", 0.4702, 0.0038, 0.9448], ["O", 0.5634, 0.5819, 0.3886], ["Ti", 0.5607, 0.12, 0.9727], ["O", 0.9391, 0.0566, 0.2243], ["O", 0.1833, 0.4172, 0.0154], ["La", 0.4164, 0.4692, 0.2949], ["N", 0.5972, 0.8701, 0.2696], ["La", 0.7601, 0.2045, 0.5209], ["N", 0.0636, 0.9766, 0.5689], ["N", 0.4618, 0.8412, 0.5865], ["O", 0.5967, 0.3107, 0.436], ["N", 0.2265, 0.5164, 0.2377], ["O", 0.0352, 0.5738, 0.0882], ["O", 0.8898, 0.8736, 0.7123], ["O", 0.3784, 0.5025, 0.8816], ["La", 0.1442, 0.4122, 0.4334], ["La", 0.3039, 0.1047, 0.8618], ["La", 0.5963, 0.9428, 0.4548], ["La", 0.0709, 0.2463, 0.9528], ["N", 0.043, 0.5875, 0.4143], ["O", 0.4116, 0.2887, 0.2319], ["O", 0.1728, 0.9716, 0.8802], ["La", 0.012, 0.9341, 0.355], ["O", 0.7533, 0.3427, 0.6547], ["La", 0.0966, 0.5446, 0.8614], ["La", 0.6102, 0.4678, 0.5704], ["O", 0.4643, 0.3519, 0.6334], ["O", 0.4015, 0.7122, 0.2388], ["O", 0.4719, 0.232, 0.9326], ["O", 0.2308, 0.6986, 0.8129], ["O", 0.7423, 0.1549, 0.3239], ["O", 0.7937, 0.6457, 0.2085], ["La", 0.4414, 0.2027, 0.5242], ["La", 0.3082, 0.4076, 0.7148], ["O", 0.3672, 0.0608, 0.6677], ["N", 0.8002, 0.3936, 0.2583], ["O", 0.7499, 0.8744, 0.0402], ["La", 0.902, 0.7356, 0.0636], ["O", 0.9035, 0.1448, 0.9259], ["O", 0.0159, 0.8154, 0.2052], ["O", 0.9692, 0.3042, 0.4856], ["Ti", 0.6524, 0.7806, 0.9441], ["La", 0.34, 0.655, 0.0411], ["La", 0.5775, 0.5176, 0.9283], ["N", 0.2249, 0.1527, 0.061], ["Ti", 0.9126, 0.9768, 0.5967], ["O", 0.8857, 0.1075, 0.6608], ["N", 0.4263, 0.0156, 0.3777], ["O", 0.9481, 0.3917, 0.8358], ["La", 0.7827, 0.2722, 0.8445], ["N", 0.6619, 0.8414, 0.7992], ["La", 0.1421, 0.652, 0.5844], ["N", 0.195, 0.2493, 0.7901], ["La", 0.4316, 0.6959, 0.7493], ["O", 0.2355, 0.772, 0.4385], ["O", 0.9741, 0.3491, 0.0975], ["O", 0.7886, 0.5685, 0.5645], ["O", 0.7007, 0.371, 0.9802], ["La", 0.7842, 0.6928, 0.7288], ["La", 0.0833, 0.8379, 0.7838], ["La", 0.4217, 0.7065, 0.4476], ["La", 0.4182, 0.9205, 0.1965], ["N", 0.2419, 0.2396, 0.4832], ["La", 0.8303, 0.9796, 0.8694], ["O", 0.1173, 0.3189, 0.2597], ["O", 0.1838, 0.9907, 0.2946], ["O", 0.5882, 0.5844, 0.7286], ["Ti", 0.1146, 0.4462, 0.1472], ["La", 0.2909, 0.9528, 0.5062], ["O", 0.6102, 0.0915, 0.5836], ["La", 0.8374, 0.4709, 0.0792]]}, "run_times": ["r²SCAN and HSE06 on the channel's crystal in our DFT code (8 atoms): 8 s on 16 vCPUs (Intel Xeon).", "melt, quench and vibrations of the glass with PET-MAD, 6 runs (94 atoms): 1,612 to 3,004 s each on 4 vCPUs (AMD EPYC).", "r²SCAN relaxation of the glass in our DFT code, 6 runs (94 atoms): 431 to 1,083 s each on 16 vCPUs (Intel Xeon).", "levels of the glass in our DFT code, once with HSE06 and twice with dielectric-dependent PBE0, 6 runs (94 atoms): 451 to 724 s each on 16 vCPUs (Intel Xeon).", "melt and quench of the insulator on the channel with PET-MAD, 10 runs (270 atoms): 1,192 to 2,024 s each on 16 vCPUs (AMD EPYC).", "r²SCAN relaxation of the stack in our DFT code, 10 runs (366 atoms): 416 to 1,172 s each on 16 vCPUs (Intel Xeon)."]}